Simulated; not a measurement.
{"step": "SiH2OC(CH3)(CHC(CH3)(O))* → acac* + SiH2*", "abbreviations": {"acac": "acetylacetonate, C5H7O2"}, "face": "Ir(211)", "about": "Part of a network of reactions for the thermal atomic layer deposition of Ir on itself. The slab was cut from the crystal at rev-vdW-DF2's lattice (a = 3.859 Å), and is 8.5 Å thick, with its lowest 50% of atoms held. It has (111) terraces three atoms wide, between (100) steps. In rev-vdW-DF2's tests of this slab with Cl, CO and an adatom, a finer k-mesh than the energies' moved an energy of adsorption by up to 0.008 eV (0.4%), a wider cell (where the site was the same) by 0.009 eV (0.5%), and more held layers by 0.02 eV (1.2%), where the percentages are of those energies' mean size.", "method": "Plane-wave PAW DFT in our DFT code. rev-vdW-DF2 made the structures and vibrations, from starts that learned potentials proposed, and r²SCAN+rVV10, optB88-vdW and RPBE are single points on those structures. optB88-vdW is close kin to rev-vdW-DF2, so their agreement shows little, and RPBE has no dispersion, so it binds large fragments too weakly. A star marks what is adsorbed. Each fragment is alone in its cell on a clean face, where a film that grows is crowded and rough. Energies are electronic, with no zero-point energy unless they say so. The slab is Ir72, with its lowest 36 atoms held, in a cell of 1.09 nm² by 27.5 Å, with a dipole correction. Its k-mesh is 2×2 shifted for structures and 3×3 shifted for energies, which are extrapolated from a Gaussian smearing of 0.2 eV. Each energy had a search for lower electronic states. rev-vdW-DF2's also tested for a magnet, and the other methods have spin only where it found one. Wavenumbers are with the slab held still, so by the reduced mass the stretch of a bond to one of its atoms is too low, by up to about half where that atom is much the lighter. Reactants and products are each at their lowest found, and apart, from runs that aren't among those timed here. Atoms count as bonded within 1.22 times the sum of their covalent radii plus 0.1 Å, and hollows of different stacking aren't told apart.", "search": "The learned potential PET-MAD began 18 scans and 40 guesses with the bonds half made, and refined the lowest, which it also tried at 24 other places. Another learned potential climbed from 32 copies of the lowest tops. DFT tried 4 of the lowest paths, and a lower one may exist. Moves between sites and conformers are taken to be faster than the step. One calculator jumped between all these structures, which is the likely cause of any warning on its trajectory's energy.", "known_errors": ["Against 15 barriers of small molecules on Ru, Rh, Ir and NiAl, derived from measurements (three are those of functionals that match molecular beams, one of them RPBE), the mean absolute error was 0.41 eV (46% of the mean size) in rev-vdW-DF2, 0.50 (55%) in r²SCAN+rVV10, 0.35 (39%) in optB88-vdW and 0.16 (18%) in RPBE. On average rev-vdW-DF2 put the 7 from the gas 0.56 eV (77%) too low, the 5 splittings on the surface 0.29 eV (31%) too low and the 3 recombinations 0.28 eV (22%) too high. In rev-vdW-DF2, 29 differences between them of over 0.2 eV (0.87 on average) were 58% off, and 86% had the right sign. So rev-vdW-DF2 missed our pass mark (0.2 eV and 25%, with differences under 50% off and 85% right in sign). RPBE met it. Trends between faces are barely tested. No measured case had a halogen, a precursor or a large ligand, or was on Mo or a silicide.", "A random 162 steps were searched again on PET-MAD alone, about three times as hard and from another seed. In rev-vdW-DF2 its top was over 0.1 eV lower (about 14% of a typical barrier) in 24, and that much higher in 11. Only 10 of the lower ones were converged saddles that lead to the products, and those were at most 0.5 eV lower.", "As a test of the program alone, VASP made r²SCAN+rVV10 single points on the same structures for 1099 steps of smaller fragments without spin. Its barriers differed from our DFT code's by a mean 0.004 eV (0.6% of their mean size), and by at most 0.03."], "outcome": "The top is a saddle that was converged on DFT's forces, with a negative curvature along its mode. DFT relaxations from its two sides gave the structures before and after it. Those could stop at 0.05 eV/Å, so either may be a shelf and no true minimum.", "top_above_the_reactants_eV": {"rev-vdW-DF2": 0.67, "r²SCAN+rVV10": 0.66, "optB88-vdW": 0.74, "RPBE": 0.69, "range": "0.08 eV, 12% of their mean size (0.08 eV without RPBE)"}, "reaction_energy_eV": {"rev-vdW-DF2": -0.15, "r²SCAN+rVV10": -0.18, "optB88-vdW": -0.05, "RPBE": -0.29, "range": "0.24 eV, 143% of their mean size (0.13 eV without RPBE)", "signs": "agree"}, "rates": {"about": "By transition-state theory, at kT/h over the highest in free energy of the top and the two sides, with no tunnelling, diffusion or count of equivalent paths. Where two fragments meet, a constant is per site, and is to be multiplied by both coverages. The adsorbate's atoms vibrate harmonically on a rigid slab, with imaginary modes and those under 50 cm⁻¹ raised to that, which understates the entropy of what is loosely bound.", "°C": [200, 300, 400], "forward": {"rev-vdW-DF2_zero_point_change_to_the_top_eV": -0.05, "rev-vdW-DF2_prefactor_over_the_top_at_300_°C_per_s": "4.2e+12", "log10_rate_constant_per_s": {"rev-vdW-DF2": [5.9, 7.1, 8.0], "r²SCAN+rVV10": [6.0, 7.2, 8.0], "optB88-vdW": [5.2, 6.5, 7.5], "RPBE": [5.7, 7.0, 7.8], "range": [0.8, 0.7, 0.5], "range_without_RPBE": [0.8, 0.7, 0.5]}}, "backward": {"rev-vdW-DF2_zero_point_change_to_the_top_eV": 0.01, "rev-vdW-DF2_prefactor_over_the_top_at_300_°C_per_s": "2.6e+12", "log10_rate_constant_per_s": {"rev-vdW-DF2": [3.6, 5.1, 6.2], "r²SCAN+rVV10": [3.3, 4.9, 6.0], "optB88-vdW": [3.9, 5.4, 6.5], "RPBE": [1.8, 3.7, 5.0], "range": [2.1, 1.7, 1.5], "range_without_RPBE": [0.6, 0.5, 0.5]}}}, "in_rev-vdW-DF2": {"apart": {"SiH2OC(CH3)(CHC(CH3)(O))*": "O to 1 Ir; C to 1 Ir (×2); Si to 1 Ir", "acac*": "C to 1 Ir (×2); O to 1 Ir (×2)", "SiH2*": "Si to 2 Ir"}, "along_the_path": {"before": {"eV_against_the_top_on_the_structures_mesh": -0.08, "parting_O14–Si15_Å": 1.89, "bonded": "O to 1 Ir (×2); C to 1 Ir (×2); Si to 2 Ir"}, "top": {"eV_against_the_top_on_the_structures_mesh": 0.0, "parting_O14–Si15_Å": 2.29, "bonded": "O to 1 Ir (×2); C to 1 Ir (×2); Si to 2 Ir"}, "after": {"eV_against_the_top_on_the_structures_mesh": -0.03, "parting_O14–Si15_Å": 2.67, "bonded": "O to 1 Ir (×2); C to 1 Ir (×2); Si to 2 Ir"}}, "at_the_top": {"bonds_to_the_slab_Å": {"O6–Ir(s)": [2.15], "C7–Ir(s)": [2.13], "C9–Ir(s)": [2.19], "O14–Ir(s)": [2.09], "Si15–Ir(s)": [2.35, 2.45]}, "own_bonds_Å": {"C1–C5": 1.5, "C5–O6": 1.25, "C5–C7": 1.47, "C7–C9": 1.47, "C9–C10": 1.5, "C9–O14": 1.37, "Si15–H16": 1.5, "Si15–H17": 1.5}, "bader_charge_e": 0.24, "bader_charges_e": {"C1": 0.01, "C5": 0.86, "O6": -1.05, "C7": -0.12, "C9": 0.51, "C10": 0.04, "O14": -1.05, "Si15": 2.07}, "work_function_eV": {"clean": 5.53, "with_it": 4.39}, "d_band_centre_of_the_bonded_atoms_when_clean_eV": -2.0, "largest_move_of_a_slab_atom_Å": 0.12, "wavenumbers_cm-1": "17 31 84 93 105 138 159 175 203 229 229 281 314 347 363 437 466 504 511 547 591 638 686 795 876 882 909 956 979 994 1004 1124 1177 1202 1321 1340 1351 1401 1412 1414 1422 1531 2097 2118 2914 2936 2989 2994 3022 3030 3062", "structure_Å": "C1 0.00 0.00 3.49; H2 0.19 0.61 4.38; H3 0.75 -0.81 3.48; H4 -1.00 -0.44 3.52; C5 0.17 0.82 2.25; O6 -0.77 0.82 1.42; C7 1.44 1.55 2.08; H8 2.27 1.11 2.64; C9 1.45 3.02 2.03; C10 2.59 3.80 2.63; H11 3.54 3.26 2.55; H12 2.70 4.76 2.10; H13 2.38 4.01 3.69; O14 0.24 3.64 2.09; Si15 -0.79 5.66 1.74; H16 -1.40 5.32 3.07; H17 0.32 6.63 1.98; Ir(s) -0.57 1.33 -0.66; Ir(s) 1.89 2.14 0.08; Ir(s) -0.22 3.96 0.07; Ir(s) -2.39 5.64 0.02"}}, "doubts": ["Some of these results are doubtful; see the notes after them."], "notes_on_the_results": {"doubts": ["SiH2OC(CH3)(CHC(CH3)(O))* has a pose 0.67 eV lower in rev-vdW-DF2 that counts as broken, though its Si–H distance is only 2.13 Å, so its energy depends on where a bond is taken to end.", "On a rigid slab the saddle has no imaginary mode, so its lowest one is left out of the rates."]}, "run_times": ["a search for a fragment's poses with the learned potential PET-MAD (89 atoms): 1,437 s on 16 vCPUs (Intel Xeon).", "a search for a step's saddles with the learned potential PET-MAD (89 atoms): 2,374 s on 16 vCPUs (Intel Xeon).", "rev-vdW-DF2 search for a saddle and its ends in our DFT code, with the learned potential PET-MAD choosing the steps, 2 runs (89 atoms): 274 to 3,729 s each on 16 vCPUs (AMD EPYC, Intel Xeon).", "rev-vdW-DF2 relaxation of a slab in our DFT code (72 atoms): 37 s on 16 vCPUs (AMD EPYC).", "rev-vdW-DF2 single point on a slab in our DFT code, with a search for lower electronic states, 3 runs (72 to 89 atoms): 43 to 546 s each on 16 vCPUs (AMD EPYC).", "r²SCAN+rVV10 single point on a slab in our DFT code, with a search for lower electronic states, 2 runs (72 to 89 atoms): 291 to 302 s each on 16 vCPUs (AMD EPYC).", "optB88-vdW single point on a slab in our DFT code, with a search for lower electronic states, 2 runs (72 to 89 atoms): 74 to 76 s each on 16 vCPUs (AMD EPYC).", "RPBE single point on a slab in our DFT code, with a search for lower electronic states, 2 runs (72 to 89 atoms): 53 to 79 s each on 16 vCPUs (AMD EPYC).", "searches for saddles and their ends with a learned potential, and not DFT (89 atoms): 45 s on one shared H100.", "rev-vdW-DF2 force constants of an adsorbate by finite differences in our DFT code, 3 runs (89 atoms): 744 to 1,143 s each on 16 vCPUs (AMD EPYC, Intel Xeon)."]}